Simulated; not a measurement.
{"formula": "GeVF5", "space_group": "C2/c", "property": "relaxed structure and formation energy", "method": {"name": "r²SCAN+U (U = 1 eV on V)", "program": "dft", "known_error": "On oxides and halides with a U in our tests, it missed measured formation enthalpies by 0.03 eV per atom and volumes by 1% on average. Its competing phases and elements may have used any of our builds. Put on one zero, their energies agreed within 0.13 meV per atom in nine of ten, but about one magnetic run in fifty ended in another state."}, "notes": ["The hull is built from a list of measured and predicted phases of these elements, in the same method. Most of those were relaxed by a learned potential and then loosely by DFT, which in a few left the potential's cell as it was.", "The energies of the metals with a U, and of O₂, F₂ and Cl₂, each have a shift that is fitted to measured formation enthalpies.", "In our tests on fluorides of Cr and Co, the method favoured the metal's higher valence by about 0.2 eV per metal atom, which bears on the energy above the hull.", "A label such as F1 counts that element's sites, in the structure's order.", "The formation energy is relative to diamond Ge, V's fitted energy and F₂'s fitted energy.", "Our list of phases has no other structure of this formula, so none was compared.", "In our tests on five chlorides and bromides, the gap in r²SCAN with a U was up to 1.5 eV too narrow. We have tested no fluoride, whose gap may be several eV too narrow.", "r²SCAN+U can choose the wrong magnetic order, or give one to a crystal that really has none."], "caution": "Some of these results are doubtful; see the notes after them.", "values": {"formation_energy_eV_per_atom": -2.732, "energy_above_hull_meV_per_atom": 35, "band_gap_eV": 1.4, "gap_is_direct": false, "least_direct_gap_eV": 1.42, "density_g_per_cm3": 3.68, "volume_Å3_per_atom": 14.09, "magnetic_order": "ferromagnetic", "kind_of_order_is_decided_in_this_method": false, "net_moment_μB_per_formula_unit": 2.0, "dimensions_of_bonding": 3, "is_polar": false, "nearest_neighbours_Å": {"V–F": 1.89, "Ge–F": 1.9}, "neighbours": {"Ge": "4 F (2 at 1.90 and 2 at 2.16 Å, the nearest two 87° apart) [GeF₄, all to one side, with angles of 86, 87, 88 and 172°]", "V": "6 F (2 at 1.89, 2 at 1.94 and 2 at 2.03 Å) [VF₆ octahedron]", "F1": "2 V at 1.94 Å (143° apart)", "F2": "1 Ge at 1.90 Å and 1 V at 2.03 Å (Ge–F–V 142°)", "F3": "1 V at 1.89 Å and 1 Ge at 2.16 Å (V–F–Ge 144°)"}, "shortest_distances_of_other_pairs_Å": {"V–V": 3.68, "Ge–V": 3.71, "Ge–Ge": 3.74}, "lowest_mixture_of_other_formulas": [{"formula": "VF3", "space_group": "R-3c", "share_of_atoms": 0.571, "formation_energy_eV_per_atom": -3.192}, {"formula": "Ge5F12", "space_group": "P2_1/c", "share_of_atoms": 0.405, "formation_energy_eV_per_atom": -2.331, "structure_is_from": "the Materials Project"}, {"formula": "Ge", "share_of_atoms": 0.024}], "energy_above_that_mixture_meV_per_atom": 35}, "structure": {"cell": {"a": 7.805, "b": 7.132, "c": 7.359, "beta": 105.58}, "sites": [["Ge", "4e", 0, 0.4525, 0.25], ["V", "4a", 0, 0, 0], ["F", "4e", 0, 0.9135, 0.25], ["F", "8f", 0.0716, 0.2586, 0.1087], ["F", "8f", 0.2417, 0.0687, 0.5486]], "relaxed_in": "r²SCAN+U (U = 1 eV on V)", "before_relaxation": {"source": "a calculated one from the Alexandria database", "space_group": "C2/c", "cell": {"a": 8.467, "b": 7.073, "c": 7.629, "beta": 109.72}, "sites": [["Ge", "4e", 0, 0.4692, 0.25], ["V", "4a", 0, 0, 0], ["F", "4e", 0, 0.9193, 0.25], ["F", "8f", 0.0461, 0.2729, 0.0915], ["F", "8f", 0.2371, 0.0526, 0.5758]]}}, "notes_on_the_results": {"notes": ["A learned potential took the relaxation's first steps, and DFT finished it. Its relaxation looked for no distortion of lower symmetry, except any that an order of spins or orbitals brings. A separate calculation of its harmonic phonons, in the same method, gave an imaginary mode. That may mean that the crystal would distort at 0 K, but in a metal or a magnet it can also be only an error of that calculation. These values are for the structure as given.", "Through its 4 F, Ge shares corners with 4 V. Through its 6 F, V shares corners with 4 Ge and 2 V (V–F–V 143°).", "The magnetic order is undecided, since the lowest states are too close to rank with confidence.", "The gap depends on the order: in r²SCAN+U and on the same k-points, another state, with opposed spins and no net moment, has a gap that is 0.10 eV wider.", "Occupations of the d shells' natural orbitals, out of 1 for each spin, with U = 1 eV on V: V, majority 0.99 × 2, 0.23, 0.16, 0.13 and minority 0.19, 0.15, 0.09, 0.07, 0.06.", "The electrons with a U may settle in several states, and this is the lowest that a search found in this cell.", "The band gap is indirect, from a point near k = (0.74, 0, −0.52) to Γ. Both edges of the gap belong to the majority spin. The least direct gap within one spin lies at the zone-boundary point k = (1, 0, 0). Here k is in the reciprocal axes of the conventional cell."]}, "run_times": {"relaxation_and_ground_state": ["The learned potential PET-OMat, first guess at the structure, which DFT may not use (14 atoms): 11 s on 4 vCPUs (AMD EPYC).", "r²SCAN+U single point, 10 runs (14 atoms): from 8 s (48 k-points, light settings) to 21 s (48 k-points, spin-polarised) on 4 vCPUs (AMD EPYC), summing to 2.5 min.", "r²SCAN+U single point, 19 runs (spin-polarised): from 6 s (28 atoms, 24 k-points, light settings) to 60 s (28 atoms, 120 k-points) on 16 vCPUs (AMD EPYC), summing to 6.1 min.", "r²SCAN+U search for the lowest filling of the orbitals, 2 runs (14 atoms, spin-polarised, light settings): 11 s (12 k-points) and 44 s (16 k-points) on 4 vCPUs (AMD EPYC).", "r²SCAN+U relaxation, 4 runs (spin-polarised): from 11 s (14 atoms, 48 k-points, 2 steps) to 20 s (28 atoms, 24 k-points, 9 steps) on 16 vCPUs (AMD EPYC), summing to 58 s.", "r²SCAN+U single point with band energies, 3 runs (14 atoms, 240 k-points, spin-polarised): from 11 s (bands at 17 k-points) to 17 s (bands at 42 k-points) on 16 vCPUs (AMD EPYC), summing to 44 s.", "Together these used 2.3 vCPU-hours."]}}